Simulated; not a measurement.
{"material": "amorphous Hf₆₆Al₂₃Mg₁₁ oxide", "nominal_atomic_percent": {"Al": 8.29, "Hf": 23.78, "Mg": 3.96, "O": 63.96}, "how_its_cells_were_made": "The learned potential PET-MAD-S 1.6 cooled 6 melts of about 98 atoms (starting temperature 4000 to 4500 K) at 89 to 99 K/ps, with its pressure corrected to DFT's, to 45% of their starting temperature, and then to 300 K in a few ps. VASP, in r²SCAN+rVV10 without spin, then relaxed each glass's atoms and volume at 0 K. Springs kept the hot anions from pairing. So fast a quench leaves more disorder than a real glass has, and the composition may really crystallise or unmix.", "cell": "Number 3 of 6. One cell's values scatter about the glass's.", "atoms_in_the_cell": {"Al": 8, "Hf": 24, "Mg": 4, "O": 64}, "structure": {"method": "A learned potential's quench, last relaxed in r²SCAN+rVV10 by our DFT code.", "cubic_cell_side_angstrom": 10.708, "positions_angstrom": {"Al": [[9.01, 5.14, 5.68], [5.92, 2.6, 8.29], [10.51, 7.76, 5.56], [4.11, 2.39, 0.59], [7.61, 7.95, 6.18], [0.56, 5.66, 7.63], [8.78, 3.7, 8.42], [10.45, 0.41, 2.46]], "Hf": [[6.99, 10.57, 0.76], [5.3, 5.34, 0.02], [2.81, 10.36, 1.69], [1.3, 9.04, 7.8], [8.64, 5.91, 0.91], [1.57, 1.24, 9.35], [3.3, 7.25, 2.61], [1.45, 4.5, 0.32], [1.71, 2.48, 3.27], [3.25, 4.46, 8.36], [2.75, 7.64, 10.42], [9.42, 2.84, 0.47], [7.55, 8.13, 9.29], [4.54, 9.3, 5.15], [8.77, 0.38, 7.91], [6.61, 2.72, 2.29], [4.63, 7.26, 7.53], [10.35, 9.34, 10.64], [7.8, 10.49, 4.43], [4.54, 10.37, 9.0], [3.09, 1.88, 6.17], [0.44, 5.44, 3.1], [3.36, 5.36, 5.15], [6.75, 2.66, 5.53]], "Mg": [[0.52, 10.69, 5.06], [8.63, 8.15, 2.8], [10.11, 2.36, 5.27], [6.53, 5.82, 3.82]], "O": [[6.92, 6.33, 10.26], [2.01, 8.55, 1.57], [4.95, 9.38, 7.26], [9.14, 7.62, 10.46], [5.03, 2.45, 6.74], [8.55, 3.51, 5.23], [1.46, 5.38, 9.14], [4.07, 6.24, 9.31], [9.81, 9.64, 1.82], [9.0, 2.05, 9.13], [0.21, 3.71, 4.07], [3.21, 3.37, 4.74], [6.63, 7.29, 7.64], [0.59, 2.79, 10.15], [2.01, 6.41, 3.95], [5.2, 3.71, 1.26], [1.18, 0.1, 0.36], [7.33, 3.32, 7.51], [2.56, 0.07, 7.84], [7.67, 6.27, 5.49], [3.84, 0.38, 5.18], [7.3, 9.73, 2.53], [4.5, 5.3, 6.85], [8.36, 9.03, 7.54], [4.41, 6.87, 1.0], [3.09, 1.74, 1.91], [3.63, 9.5, 10.64], [5.5, 1.17, 1.13], [3.01, 8.21, 8.38], [6.23, 3.85, 3.97], [8.1, 1.46, 1.22], [6.07, 9.23, 10.03], [1.94, 6.29, 1.03], [0.06, 10.41, 8.8], [5.23, 3.91, 9.17], [10.29, 6.12, 4.95], [6.08, 0.99, 8.96], [10.12, 0.87, 6.64], [6.71, 1.37, 3.88], [1.03, 9.01, 5.76], [7.38, 6.63, 2.29], [1.99, 4.18, 2.29], [8.48, 10.07, 10.0], [8.89, 4.5, 9.94], [3.51, 1.27, 9.98], [9.6, 0.61, 4.02], [6.52, 8.95, 5.12], [1.35, 1.72, 5.22], [1.98, 5.2, 6.71], [9.03, 8.61, 4.93], [3.22, 3.82, 10.46], [10.68, 2.06, 1.95], [7.94, 3.98, 1.57], [4.61, 6.15, 3.76], [0.07, 7.32, 7.29], [7.53, 0.8, 6.23], [3.94, 9.14, 3.16], [9.79, 4.69, 7.3], [3.74, 7.57, 5.76], [2.38, 2.7, 7.94], [0.95, 8.18, 9.69], [1.37, 0.18, 3.14], [9.94, 6.81, 2.29], [10.34, 4.61, 1.26]]}}, "density": {"method": "The volume that VASP's r²SCAN+rVV10 gave after the learned potential's quench.", "known_error": "It was 4% from the measured density (root mean square) in 45 oxide glasses and dense films.", "g_per_cm3": 7.6}, "thermal_conductivity": {"method": "Calculated by the harmonic theory of Allen and Feldman, in r²SCAN+rVV10 without spin, by our plane-wave PAW DFT code. That relaxed the cell's atoms again at its volume, to 0.003 eV/Å, and found its force constants by perturbation theory, at 500 eV and Γ. They were interpolated to 4×4×4 wavevectors, with the long-ranged forces of the Born charges. A mode's diffusivity sums its couplings to the others by the heat flux, and we gave that sum's delta function a Gaussian's standard deviation of 1.2 meV, which is four spacings of the lower half of the modes. The modes have Bose–Einstein statistics, and the structure is frozen at every temperature. Anharmonicity, the long free paths of sound waves, any electrons' heat and a film's interfaces are left out.", "known_error": "It usually reads low, and it failed its check on films. For about 55 bulk oxide glasses at room temperature, it gave a median 0.8 of the measured value, and 0.65 to 1.1 for eight in ten. About a quarter of those were measured as diffusivities, which we multiplied by our own heat capacities. For 19 oxide and nitride films the median was 0.8 too, but that range was 0.5 to 1.6, and it predicted the changes between one laboratory's films no better than assuming none. In–Zn and In–Ga–Zn oxides read 0.45 to 0.75, and no oxide of Hf or Zr could be checked. Other temperatures are nearly unchecked, and the cold values can be much lower still, as Si₃N₄'s was at 100 K.", "at_300_k_w_per_m_k": 0.838, "along_x_y_and_z_at_300_k_w_per_m_k": [0.764, 0.85, 0.898], "by_temperature_w_per_m_k": {"100 K": 0.378, "150 K": 0.541, "200 K": 0.669, "250 K": 0.766, "300 K": 0.838, "400 K": 0.929, "500 K": 0.98, "600 K": 1.01}}, "dielectric_response": {"method": "Perturbation theory in r²SCAN+rVV10 by our DFT code, on a shifted 2×2×2 mesh, with the ions' part from the harmonic modes at Γ. One soft mode can dominate that part in a cell.", "known_error": "These weren't themselves checked against measurements. In 356 oxide cells both constants were a median 2% above those of a method in VASP, whose static constant erred by about 25% against measured oxides. That one was 1.6 to 1.8 times too high for five of nine films with much La or Zr, and only 0.4 to 0.6 of the four highest measured constants, those of Nb₂O₅, SrTa₂O₆, LaLuO₃ and a bismuth borate.", "electronic_dielectric_constant": 3.83, "static_dielectric_constant": 16.0, "mean_born_charges_e": {"Al": 2.91, "Hf": 4.77, "Mg": 2.18, "O": -2.29}}, "run_times": ["r²SCAN+rVV10 relaxation, perturbation theory with a field and Allen–Feldman sums in our DFT code (100 atoms): 745 s on 16 vCPUs (Intel Xeon)."]}